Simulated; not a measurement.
{"material": "amorphous Ni₅₅Mo₄₅", "nominal_atomic_percent": {"Mo": 45.0, "Ni": 55.0}, "how_its_cells_were_made": "The learned potential PET-MAD-S 1.6 cooled 6 melts of about 100 atoms (starting temperature 1800 to 2000 K) at 14 to 140 K/ps, with its pressure corrected to DFT's, to 45% of their starting temperature, and then to 300 K in a few ps. VASP, in r²SCAN at one k-point, without spin, then relaxed each glass's atoms and volume at 0 K. So fast a quench leaves more disorder than a real glass has, and the composition may really crystallise or unmix.", "cell": "Number 3 of 6. One cell's values scatter about the glass's.", "atoms_in_the_cell": {"Mo": 45, "Ni": 55}, "structure": {"method": "A learned potential's quench, relaxed in r²SCAN by VASP.", "cubic_cell_side_angstrom": 10.906, "positions_angstrom": {"Mo": [[6.66, 5.75, 1.56], [9.33, 2.61, 2.54], [9.35, 8.85, 3.56], [3.81, 0.77, 1.56], [1.27, 2.91, 2.46], [1.47, 4.28, 8.76], [6.86, 1.73, 4.29], [5.64, 6.58, 9.66], [0.37, 6.86, 3.28], [3.39, 1.91, 8.33], [3.33, 6.17, 7.88], [9.8, 1.44, 6.8], [6.02, 4.87, 7.67], [5.41, 9.87, 6.52], [8.29, 3.85, 8.97], [7.1, 7.96, 2.7], [5.88, 7.21, 6.94], [4.44, 8.83, 9.07], [7.52, 0.22, 6.51], [3.97, 2.57, 3.97], [4.72, 0.23, 4.01], [7.52, 8.99, 8.19], [10.33, 4.35, 7.12], [3.63, 3.78, 6.76], [10.25, 5.16, 10.12], [6.31, 6.14, 4.47], [9.46, 8.12, 9.81], [0.53, 7.23, 0.22], [0.3, 1.76, 4.68], [10.38, 0.37, 2.19], [7.54, 0.18, 1.99], [5.75, 0.2, 8.82], [1.63, 9.01, 8.83], [1.53, 5.62, 6.0], [8.6, 6.53, 7.9], [2.01, 0.35, 3.23], [8.88, 5.94, 3.47], [4.17, 5.57, 0.95], [2.52, 9.27, 0.37], [8.11, 5.07, 5.9], [3.93, 4.2, 9.69], [6.01, 2.47, 1.98], [10.24, 6.95, 5.69], [0.56, 9.61, 4.55], [6.96, 8.39, 0.08]], "Ni": [[6.28, 4.11, 10.53], [10.86, 2.96, 0.4], [8.11, 1.41, 8.68], [3.62, 8.16, 6.64], [9.79, 10.62, 8.64], [9.04, 0.48, 4.31], [5.04, 8.45, 4.6], [2.28, 2.47, 10.54], [5.72, 3.82, 5.31], [5.18, 1.57, 6.37], [3.18, 10.53, 7.53], [2.92, 9.82, 5.23], [7.42, 2.77, 6.77], [3.21, 9.14, 2.81], [1.35, 8.2, 6.44], [1.39, 0.68, 0.72], [9.0, 2.96, 4.97], [1.19, 2.38, 7.12], [7.28, 1.88, 10.88], [7.03, 9.96, 4.29], [2.42, 7.11, 1.8], [1.95, 3.44, 4.99], [5.44, 9.56, 2.3], [9.64, 1.05, 10.83], [10.65, 4.93, 1.81], [3.41, 0.15, 10.01], [4.9, 4.61, 3.14], [4.03, 5.89, 5.26], [1.78, 4.8, 0.48], [0.85, 10.68, 6.79], [2.78, 6.81, 10.16], [0.72, 9.07, 2.05], [4.83, 2.07, 10.61], [7.29, 4.04, 3.41], [1.18, 0.7, 9.1], [9.14, 9.31, 1.15], [10.29, 8.57, 7.62], [10.82, 4.45, 4.28], [2.75, 1.24, 5.71], [10.46, 2.51, 8.98], [5.91, 2.62, 8.57], [4.53, 6.97, 2.91], [9.15, 6.91, 1.27], [4.58, 8.01, 0.72], [7.87, 7.91, 5.53], [7.94, 10.51, 10.26], [3.54, 3.31, 1.52], [9.45, 9.76, 6.0], [2.36, 5.09, 3.24], [7.92, 6.02, 10.33], [5.64, 10.65, 0.25], [2.5, 7.51, 4.38], [0.09, 9.9, 10.67], [8.44, 4.1, 0.83], [0.59, 6.66, 8.37]]}}, "density": {"method": "The volume that VASP's r²SCAN gave after the learned potential's quench.", "known_error": "Against 31 measured amorphous metals it was 3% high on average, and its root-mean-square error in a change was 9%.", "g_per_cm3": 9.66}, "resistivity": {"method": "Calculated by the Kubo–Greenwood formula, in r²SCAN without spin, by our plane-wave PAW DFT code, at 500 eV on a shifted 3×3×3 mesh. The formula's delta function is broadened to a half-width of 0.1 eV at 1/e of its height. The conductivity is averaged over the axes. The structure is VASP's relaxed one, with no thermal motion, so the temperature enters only by the Fermi function. Spin–orbit coupling, localisation beyond the cell, and a real sample's impurities, voids and surfaces are left out.", "known_error": "It narrowly missed our bar on 93 measured amorphous metals with under 40% of Mn, Fe and Co. It was about 10% low on average, and the root-mean-square error of the logarithm was 26% (32% among films), against 53% for one constant. By a split made afterwards, the 71 that are based on transition metals give 21% against 28%, with 83% of clearly different pairs in the right order, where our bar is 85%. All ten that measure over 300 µΩ cm came out at 0.4 to 0.7 of that. Only one of the 93 held nitrogen, and none was a boride or phosphide of an early transition metal.", "at_300_k_microohm_cm": 122.0, "at_other_broadenings_microohm_cm": {"0.05 eV": 127.0, "0.2 eV": 115.0, "0.4 eV": 112.0}, "notes_on_the_results": {"cautions": ["Among the checked alloys that were calculated at 100 to 200 µΩ cm, one constant did as well as this method (22%), so a small difference from another such alloy may not be real."]}}, "density_of_states": {"method": "Our sums over the same levels, in r²SCAN without spin, by our plane-wave PAW DFT code, each broadened by exp(−x²/s²) with s = 0.15 eV, and counting both spins.", "known_error": "It wasn't checked against measurements. A measured Sommerfeld coefficient is larger than the bare one, by the electrons' coupling to vibrations and spins.", "at_the_fermi_level_per_ev_and_atom": 0.94}, "run_times": ["r²SCAN ground state and Kubo–Greenwood sums in our DFT code (100 atoms): 291 s on 16 vCPUs (AMD EPYC)."]}